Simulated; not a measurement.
{"material": "amorphous SiO₂/largely crystalline HfO₂ with an oxide layer of 75% Ce and 25% Dy", "family": "dipole layers between amorphous silica and largely crystalline hafnia", "design": {"dopant": "Ce", "codopant": "Dy", "share": 25}, "added_cations_1e14_per_cm2": {"Ce": 5.44, "Dy": 1.81}, "method": "Learned potentials made this structure. NEP89 quenched the two films, and PET-MAD relaxed them, and then, with every mass set to 25 u, melted the middle of the stack at 5000 K, held it at 3200 K for 4.5 ps, cooled it to 1400 K in 9 ps and then to 100 K, and relaxed it. r²SCAN in our DFT code at 500 eV (PAW, Γ point, dipole correction) then relaxed it for up to 12 steps, towards 0.12 eV/Å. Atoms tagged 0 stayed where the potentials put them, and those tagged 2 moved as one body. The undoped stacks' and crystalline oxides' values were calculated beforehand in our DFT code, with the same PAW files. A threshold shift is the vacuum step of a blank, which is the same stack with a layer of HfO₂, less this stack's. The learned potential is poor for open 4f shells, so it melted Y in place of Dy, and only the DFT relaxation tells the two apart. There Dy is trivalent, with its 4f electrons held in the core, so their levels are left out of the gap.", "check_against_measurements": "This method missed its check: for six elements, differences between mean shifts were 0.32 V off, where 0.25 was allowed and predicting no change gives 0.44. That supports a large change's direction, and not its size. The other quantities are unchecked. No measured shift was compared for Ce. Measured with Dy alone, in other stacks: about −0.25 V from a 1 nm cap, of which an unknown share reached the interface (Van Elshocht et al., Journal of Vacuum Science and Technology B 27, 209, 2009).", "limits": "There is no silicon channel, gate metal or fixed charge, and the layer was put at the interface by hand. The potentials have no explicit long-range electrostatics. PET-MAD's energies favour large dipoles more than r²SCAN's do, so it probably exaggerates differences between layers. The slab's free faces can set its gap. The melt's height is fixed by an assumed volume for each oxide, which the added thickness mostly repeats.", "note": "This is one small glass. Its step scatters from glass to glass by 0.6 to 1.2 V, depending on the layer, so only the mean of many is a prediction. A state's shares are as our DFT code divides it among the atoms, and another division would give other shares.", "caution": "Some of these results are doubtful; see the notes after them.", "zero_of_the_shifts": "The blank only adds HfO₂ to HfO₂, which should shift nothing, yet its vacuum step lies 0.26 ± 0.05 V from that of the stack with no layer, for an unknown cause. So the zero of these shifts is unsure by about that much, and those from the blank were mostly more negative than the measured ones.", "threshold_shift_of_all_cells_V": {"mean": -0.391, "standard_error": 0.057, "cells": 126, "mean_from_the_stack_with_no_layer": -0.13}, "r2SCAN": {"vacuum_step_hafnia_less_silica_eV": -1.469, "slab_gap_eV": 1.483, "highest_filled_state_shares": {"O": 0.9, "Si": 0.0, "Hf": 0.02, "Ce": 0.06, "Dy": 0.01}, "lowest_empty_state_shares": {"O": 0.05, "Si": 0.0, "Hf": 0.0, "Ce": 0.94, "Dy": 0.0}, "threshold_shift_V": -0.157, "largest_force_left_eV_per_angstrom": 0.092, "dopants": {"Ce": {"effective_coordination_number": 5.47, "oxygen_bond_angstrom": 2.261, "share_of_its_oxygens_on_Si": 0.58, "share_of_its_oxygens_on_Hf": 0.45}, "Dy": {"effective_coordination_number": 5.92, "oxygen_bond_angstrom": 2.299, "share_of_its_oxygens_on_Si": 0.62, "share_of_its_oxygens_on_Hf": 0.38}}, "Si_O_Si_bridges": 39, "oxygens_on_one_Si": 18, "O_O_bonds": 0}, "structure_from_the_learned_potentials": {"cell_angstrom": [10.5, 10.5, 30.0], "elements": "O Si O O O O O O O O O O O Si Si Si O O Si Si O O O O Si Si O Si Si O Si O Si O O O O Si O Si Si O O O Si O O O O O Si O O O O O O O Si O Si O Si O O Si Si Si Si O O O O Hf O O O Hf O O O Hf O O Hf O O Hf Hf O O Hf O O O O Hf O O O O Hf Hf O Hf O Hf Hf O Hf O O O Hf O O Hf O O Hf O O O Hf Hf O Hf O O O O Hf Hf O O Hf O O O O O Hf O O Ce O O O O O Ce Dy O O O O O Ce Ce Ce O Dy O O Ce O O", "tags": "10011000111011110011001000001110011011000111110101101001111000011100110012112122211122112221111112212122222121121222112122112111221221122111222111111111111111111111111", "positions_angstrom": [[7.785, 6.803, 15.214], [8.002, 7.991, 6.337], [7.133, 3.147, 7.708], [7.854, 6.59, 9.74], [2.207, 5.931, 11.371], [8.863, 3.274, 5.8], [6.727, 7.056, 5.95], [1.797, 2.548, 8.787], [9.318, 4.556, 18.734], [4.302, 7.041, 15.535], [3.31, 9.119, 10.763], [3.029, 1.208, 6.873], [0.963, 8.575, 12.074], [2.492, 9.162, 12.194], [3.763, 3.125, 15.967], [3.774, 8.411, 14.81], [7.755, 9.486, 5.675], [6.931, 1.698, 5.451], [5.822, 5.116, 12.274], [8.452, 0.617, 13.554], [6.109, 5.636, 8.083], [7.339, 0.576, 7.811], [0.647, 4.401, 9.853], [2.779, 5.827, 8.689], [5.842, 5.8, 6.496], [6.678, 1.872, 8.578], [9.803, 2.257, 8.256], [6.895, 0.259, 6.253], [4.672, 9.123, 9.867], [9.28, 7.252, 12.895], [8.226, 6.316, 13.72], [10.271, 7.116, 8.468], [10.006, 3.238, 6.937], [4.793, 1.624, 11.641], [2.366, 2.584, 15.317], [5.298, 10.439, 6.255], [5.797, 5.278, 10.668], [6.21, 0.981, 11.24], [10.113, 4.796, 7.383], [2.876, 5.554, 7.089], [8.895, 7.682, 9.126], [7.006, 1.902, 10.133], [6.492, 3.72, 12.759], [5.853, 10.032, 10.545], [9.833, 8.56, 12.074], [4.317, 5.271, 12.87], [8.03, 8.326, 7.922], [3.251, 3.817, 10.382], [1.516, 6.285, 6.504], [3.46, 8.306, 13.21], [2.703, 5.177, 12.744], [4.183, 9.732, 8.42], [5.13, 3.396, 15.141], [0.881, 2.665, 6.288], [4.234, 6.1, 6.365], [9.33, 8.535, 10.489], [2.36, 0.219, 12.635], [9.353, 1.979, 13.842], [2.208, 5.005, 10.013], [3.01, 3.944, 6.895], [10.464, 6.344, 7.044], [6.355, 4.455, 5.681], [4.367, 0.51, 7.458], [3.577, 4.52, 16.858], [0.443, 1.932, 10.838], [6.261, 6.326, 9.537], [2.219, 2.569, 7.207], [7.271, 3.165, 6.095], [0.343, 2.789, 9.508], [5.332, 7.661, 9.636], [9.401, 7.14, 6.038], [5.075, 1.674, 8.361], [7.424, 9.977, 20.702], [9.147, 10.095, 24.121], [9.272, 9.841, 12.967], [3.644, 9.875, 17.718], [5.647, 8.631, 22.728], [9.154, 5.868, 20.439], [2.147, 0.854, 22.541], [2.148, 3.379, 22.729], [7.398, 0.888, 24.497], [7.682, 8.506, 19.136], [5.754, 9.363, 18.994], [6.394, 1.495, 18.566], [7.396, 7.513, 23.017], [3.895, 6.139, 24.489], [5.548, 4.225, 18.727], [3.631, 3.406, 18.899], [2.148, 10.096, 24.122], [3.898, 8.947, 24.549], [9.145, 0.848, 22.538], [5.782, 0.584, 20.343], [7.371, 2.052, 20.866], [4.874, 6.825, 18.704], [0.754, 10.106, 17.283], [7.369, 7.214, 20.791], [7.457, 3.316, 18.827], [3.897, 0.889, 24.492], [2.147, 8.629, 22.73], [1.805, 9.515, 19.764], [5.648, 6.105, 22.536], [2.056, 5.962, 20.408], [3.897, 2.264, 23.022], [9.147, 3.374, 22.733], [5.647, 4.848, 24.118], [7.394, 3.698, 24.548], [3.896, 7.515, 23.019], [0.355, 3.25, 19.334], [7.396, 8.947, 24.544], [3.813, 8.549, 19.281], [4.026, 2.071, 20.563], [0.398, 3.696, 24.548], [7.39, 4.705, 20.384], [5.648, 10.097, 24.121], [9.149, 8.626, 22.73], [0.394, 6.137, 24.498], [8.992, 0.775, 20.456], [3.789, 7.262, 20.937], [9.15, 6.098, 22.537], [2.352, 0.75, 20.454], [2.141, 6.103, 22.539], [3.898, 3.698, 24.547], [0.403, 1.768, 20.878], [0.476, 8.547, 18.563], [0.397, 7.509, 23.023], [0.33, 4.61, 20.811], [5.561, 5.774, 20.303], [4.035, 10.062, 20.69], [0.398, 8.945, 24.549], [7.396, 6.14, 24.489], [4.085, 2.03, 17.152], [2.147, 4.847, 24.121], [7.396, 2.261, 23.023], [0.431, 7.197, 20.897], [3.804, 4.738, 20.514], [0.398, 2.261, 23.022], [5.647, 3.381, 22.727], [9.393, 7.2, 18.911], [7.252, 6.675, 17.932], [1.987, 1.993, 18.857], [5.65, 0.855, 22.54], [9.147, 4.846, 24.121], [0.395, 0.886, 24.493], [9.186, 2.069, 18.905], [7.249, 3.077, 14.579], [4.609, 9.758, 15.206], [9.464, 9.649, 19.391], [7.268, 0.898, 12.455], [2.298, 8.6, 15.505], [1.919, 5.648, 14.103], [2.381, 0.256, 16.341], [5.616, 5.765, 16.827], [7.634, 9.359, 17.256], [6.83, 6.248, 12.876], [0.24, 7.399, 16.786], [7.467, 4.012, 16.78], [8.909, 4.832, 14.059], [6.052, 10.455, 16.813], [2.716, 1.955, 11.332], [9.018, 5.953, 16.856], [2.106, 3.626, 12.736], [0.488, 3.66, 14.267], [7.505, 0.721, 14.936], [2.162, 7.229, 18.686], [1.991, 6.302, 16.273], [0.39, 4.785, 16.195], [1.904, 4.542, 18.844]]}, "structure_after_r2SCAN": {"cell_angstrom": [10.5, 10.5, 30.0], "elements": "O Si O O O O O O O O O O O Si Si Si O O Si Si O O O O Si Si O Si Si O Si O Si O O O O Si O Si Si O O O Si O O O O O Si O O O O O O O Si O Si O Si O O Si Si Si Si O O O O Hf O O O Hf O O O Hf O O Hf O O Hf Hf O O Hf O O O O Hf O O O O Hf Hf O Hf O Hf Hf O Hf O O O Hf O O Hf O O Hf O O O Hf Hf O Hf O O O O Hf Hf O O Hf O O O O O Hf O O Ce O O O O O Ce Dy O O O O O Ce Ce Ce O Dy O O Ce O O", "tags": "10011000111011110011001000001110011011000111110101101001111000011100110012112122211122112221111112212122222121121222112122112111221221122111222111111111111111111111111", "positions_angstrom": [[7.591, 6.636, 15.058], [8.002, 7.991, 6.337], [7.133, 3.147, 7.708], [7.83, 6.613, 9.754], [2.247, 5.903, 11.309], [8.863, 3.274, 5.8], [6.727, 7.056, 5.95], [1.797, 2.548, 8.787], [9.306, 4.57, 18.412], [4.383, 6.893, 15.229], [3.252, 9.282, 10.7], [3.029, 1.208, 6.873], [0.96, 8.532, 11.994], [2.476, 9.122, 12.143], [3.833, 2.968, 15.648], [3.856, 8.24, 14.522], [7.755, 9.486, 5.675], [6.931, 1.698, 5.451], [5.81, 5.05, 12.136], [8.511, 0.6, 13.475], [6.109, 5.636, 8.083], [7.339, 0.576, 7.811], [0.644, 4.38, 9.842], [2.779, 5.827, 8.689], [5.842, 5.8, 6.496], [6.678, 1.872, 8.578], [9.803, 2.257, 8.256], [6.895, 0.259, 6.253], [4.657, 9.149, 9.864], [9.219, 7.28, 12.833], [8.164, 6.282, 13.56], [10.271, 7.116, 8.468], [10.006, 3.238, 6.937], [4.798, 1.602, 11.712], [2.391, 2.499, 15.036], [5.298, 10.439, 6.255], [5.702, 5.253, 10.554], [6.202, 0.986, 11.236], [10.113, 4.796, 7.383], [2.876, 5.554, 7.089], [8.895, 7.682, 9.126], [6.981, 1.918, 10.135], [6.594, 3.703, 12.551], [5.838, 10.043, 10.546], [9.834, 8.557, 12.016], [4.336, 5.123, 12.817], [8.03, 8.326, 7.922], [3.256, 3.756, 10.348], [1.516, 6.285, 6.504], [3.489, 8.112, 12.941], [2.725, 5.105, 12.65], [4.183, 9.732, 8.42], [5.176, 3.071, 14.764], [0.881, 2.665, 6.288], [4.234, 6.1, 6.365], [9.319, 8.576, 10.452], [2.382, 0.108, 12.802], [9.403, 1.97, 13.713], [2.218, 4.953, 9.974], [3.01, 3.944, 6.895], [10.464, 6.344, 7.044], [6.355, 4.455, 5.681], [4.367, 0.51, 7.458], [3.724, 4.394, 16.478], [0.456, 1.879, 10.815], [6.239, 6.353, 9.516], [2.219, 2.569, 7.207], [7.271, 3.165, 6.095], [0.34, 2.77, 9.504], [5.296, 7.678, 9.66], [9.401, 7.14, 6.038], [5.075, 1.674, 8.361], [7.499, 9.992, 20.318], [9.203, 10.107, 23.711], [9.35, 9.839, 12.928], [3.719, 9.804, 17.243], [5.702, 8.644, 22.317], [9.186, 5.9, 20.054], [2.203, 0.866, 22.131], [2.204, 3.392, 22.319], [7.453, 0.901, 24.086], [7.723, 8.518, 18.771], [5.781, 9.336, 18.68], [6.431, 1.461, 18.214], [7.452, 7.525, 22.607], [3.951, 6.151, 24.078], [5.616, 4.216, 18.381], [3.7, 3.435, 18.566], [2.203, 10.109, 23.712], [3.954, 8.959, 24.138], [9.201, 0.861, 22.128], [5.818, 0.555, 19.988], [7.436, 2.063, 20.449], [4.795, 6.817, 18.225], [0.763, 10.115, 16.714], [7.425, 7.236, 20.43], [7.489, 3.304, 18.56], [3.953, 0.901, 24.082], [2.203, 8.642, 22.32], [1.812, 9.596, 19.264], [5.704, 6.118, 22.126], [2.108, 5.996, 20.021], [3.953, 2.276, 22.611], [9.203, 3.387, 22.322], [5.703, 4.86, 23.707], [7.45, 3.711, 24.137], [3.951, 7.527, 22.609], [0.412, 3.294, 18.897], [7.452, 8.959, 24.134], [3.813, 8.581, 18.861], [4.078, 2.086, 20.202], [0.454, 3.708, 24.137], [7.428, 4.698, 20.097], [5.704, 10.11, 23.711], [9.204, 8.638, 22.319], [0.45, 6.149, 24.087], [9.061, 0.79, 20.038], [3.847, 7.292, 20.515], [9.206, 6.111, 22.126], [2.384, 0.787, 20.049], [2.197, 6.115, 22.128], [3.953, 3.71, 24.137], [0.446, 1.799, 20.458], [0.491, 8.624, 18.056], [0.452, 7.522, 22.612], [0.406, 4.626, 20.384], [5.657, 5.835, 19.849], [4.035, 10.084, 20.28], [0.453, 8.958, 24.138], [7.452, 6.152, 24.078], [4.131, 1.882, 16.823], [2.202, 4.859, 23.71], [7.452, 2.274, 22.612], [0.471, 7.204, 20.51], [3.867, 4.774, 20.118], [0.453, 2.273, 22.611], [5.703, 3.393, 22.316], [9.457, 7.243, 18.511], [7.251, 6.5, 17.883], [2.055, 2.08, 18.497], [5.705, 0.867, 22.13], [9.203, 4.858, 23.711], [0.451, 0.899, 24.082], [9.248, 2.094, 18.494], [7.315, 3.05, 14.392], [4.689, 9.61, 14.812], [9.493, 9.702, 18.91], [7.308, 0.864, 12.403], [2.385, 8.43, 15.23], [1.937, 5.576, 14.0], [2.432, 0.145, 15.741], [5.736, 5.746, 16.512], [7.558, 9.167, 16.858], [6.801, 6.228, 12.68], [0.286, 7.308, 16.388], [7.489, 3.972, 16.463], [8.943, 4.852, 13.89], [6.004, 10.418, 16.51], [2.727, 1.879, 11.297], [9.074, 5.905, 16.579], [2.068, 3.586, 12.601], [0.477, 3.62, 14.125], [7.586, 0.71, 14.854], [2.145, 7.283, 18.299], [2.094, 6.173, 16.15], [0.398, 4.628, 16.07], [1.986, 4.632, 18.402]]}, "notes_on_the_results": {"known_limit": "Where our DFT code holds a lanthanide's 4f shell in the core, it uses pslibrary's PAW files with an added f projector. That projector was set by agreement with VASP, so a repeat in VASP isn't wholly independent. "}, "run_times": ["melt and quench of 2 cells with the learned potential PET-MAD, 64 runs (167 atoms): 2,269 to 6,037 s each on 4 vCPUs (AMD EPYC, Intel Xeon).", "r²SCAN relaxation in our DFT code, 127 runs (167 atoms): 453 to 4,989 s each on 16 vCPUs (AMD EPYC, Intel Xeon).", "HSE06 single point in our DFT code, 4 runs (167 atoms): 740 to 1,771 s each on 16 vCPUs (Intel Xeon).", "r²SCAN relaxation in our DFT code, with no result as it passed its time limit: 21,604 s on 16 vCPUs (Intel Xeon)."]}